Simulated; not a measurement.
{"material": "amorphous SiO₂/largely crystalline HfO₂ with an oxide layer of 50% Pa and 50% Ta, at 3.6×10¹⁴ cations/cm²", "family": "thinner and thicker dipole layers between amorphous silica and largely crystalline hafnia", "design": {"dopant": "Ta", "codopant": "Pa", "share": 50, "cations": 4}, "added_cations_1e14_per_cm2": {"Pa": 1.81, "Ta": 1.81}, "method": "Learned potentials made this structure. NEP89 quenched the two films, and PET-MAD relaxed them, and then, with every mass set to 25 u, melted the middle of the stack at 5000 K, held it at 3200 K for 4.5 ps, cooled it to 1400 K in 9 ps and then to 100 K, and relaxed it. r²SCAN at 500 eV (PAW, Γ point, dipole correction) then relaxed it for up to 12 steps, towards 0.12 eV/Å. Atoms tagged 0 stayed where the potentials put them, and those tagged 2 moved as one body. The undoped stacks' and crystalline oxides' values were calculated beforehand in the DFT code, with the same PAW files. A threshold shift is the vacuum step of a blank, which is the same stack with a layer of HfO₂, less this stack's. The blank's layer has as many cations as this one. What HSE06 adds to the blank is taken from a blank with eight. No cell was tested for whether bonds still join the silica to the hafnia.", "check_against_measurements": "At this dose the method failed its check. With La, Al and Y, mean shifts from the blank were 0.165 V off, where predicting no shift gives 0.166, though the three came out in the measured order. From the stack with no layer, which wasn't the check's zero, they were 0.05 V off. The measured values were interpolated or scaled from other doses, and the other elements and quantities are unchecked at this one. No measured shift was compared for Pa. Measured with Ta alone, in other stacks: about +0.1 V from a cap of unknown dose (Sato et al., VLSI Symposium 2008).", "limits": "There is no silicon channel, gate metal or fixed charge, and the layer was put at the interface by hand. The potentials have no explicit long-range electrostatics. PET-MAD's energies favour large dipoles more than r²SCAN's do, so it probably exaggerates differences between layers. The slab's free faces can set its gap. The melt's height is fixed by an assumed volume for each oxide, which the added thickness mostly repeats.", "note": "This is one small glass. Its step scatters from glass to glass by 0.6 to 1.2 V, depending on the layer, so only the mean of many is a prediction. A state's shares are as the DFT code divides it among the atoms, and another division would give other shares.", "zero_of_the_shifts": "The blank only adds HfO₂ to HfO₂, which should shift nothing, yet its vacuum step lies 0.21 ± 0.05 V from that of the stack with no layer, for an unknown cause. So the zero of these shifts is unsure by about that much, and those from the blank were mostly more negative than the measured ones.", "threshold_shift_of_all_cells_V": {"mean": -0.216, "standard_error": 0.064, "cells": 125, "mean_from_the_stack_with_no_layer": -0.003}, "r2SCAN": {"vacuum_step_hafnia_less_silica_eV": -1.263, "slab_gap_eV": 3.304, "highest_filled_state_shares": {"Si": 0.0, "O": 0.95, "Hf": 0.05, "Pa": 0.0, "Ta": 0.0}, "lowest_empty_state_shares": {"Si": 0.0, "O": 0.14, "Hf": 0.01, "Pa": 0.85, "Ta": 0.0}, "threshold_shift_V": -0.393, "largest_force_left_eV_per_angstrom": 0.097, "dopants": {"Pa": {"effective_coordination_number": 5.9, "oxygen_bond_angstrom": 2.207, "share_of_its_oxygens_on_Si": 0.18, "share_of_its_oxygens_on_Hf": 0.73}, "Ta": {"effective_coordination_number": 3.93, "oxygen_bond_angstrom": 1.858, "share_of_its_oxygens_on_Si": 0.5, "share_of_its_oxygens_on_Hf": 0.38}}, "Si_O_Si_bridges": 43, "oxygens_on_one_Si": 10, "O_O_bonds": 0}, "structure_from_the_learned_potentials": {"cell_angstrom": [10.5, 10.5, 28.0], "elements": "Si O O Si O O Si O O O O O O O O O O O Si Si O Si O O O O Si Si O O Si O O Si Si O Si O Si Si O O O O Si Si O O O O O O O Si Si O O O Si Si Si O O Si O O O Si O O O Si O O O O Hf O O O O Hf O O O O Hf O O O O O O Hf O Hf O O Hf O O O O Hf Hf Hf Hf Hf O Hf Hf Hf Hf O Hf Hf Hf O Hf O O O O Hf O Hf O O O O O O O O O O Hf O O Hf O Hf O O Pa O O Ta O O O O Ta O O O Pa O", "tags": "00100110100011011001000010011011101100100111100001101101110010010111010111121121111211222212122221221222112121112122112211122111221212221122211211111111111111", "positions_angstrom": [[9.808, 4.388, 6.01], [6.827, 3.411, 7.804], [2.488, 3.223, 15.615], [0.954, 9.727, 6.457], [6.502, 7.398, 5.461], [4.776, 6.604, 9.914], [2.925, 4.47, 9.094], [2.878, 5.903, 8.366], [8.79, 7.942, 9.684], [0.759, 0.532, 5.472], [5.803, 4.938, 6.013], [9.678, 7.114, 7.465], [5.029, 4.611, 12.397], [4.321, 1.637, 11.639], [9.866, 4.404, 7.625], [3.166, 8.437, 9.182], [9.838, 1.75, 12.61], [4.779, 7.23, 7.298], [6.358, 0.833, 6.445], [9.522, 1.258, 14.135], [8.28, 4.0, 5.616], [10.03, 7.358, 5.902], [0.396, 3.266, 5.517], [7.738, 0.859, 7.344], [6.2, 4.686, 10.21], [0.888, 8.255, 5.776], [6.811, 3.658, 6.207], [9.681, 9.258, 10.178], [2.877, 9.907, 11.471], [4.859, 0.7, 7.162], [0.105, 4.054, 9.047], [7.174, 8.184, 13.726], [6.735, 2.6, 12.312], [3.263, 0.778, 7.596], [5.864, 3.505, 9.126], [2.727, 4.84, 10.706], [3.914, 7.117, 8.642], [10.159, 9.804, 7.479], [5.901, 1.589, 11.366], [6.037, 6.415, 6.657], [4.265, 3.652, 8.623], [0.708, 4.009, 12.246], [6.104, 2.052, 9.826], [1.627, 3.636, 8.66], [5.274, 5.725, 11.199], [0.844, 1.93, 6.322], [7.196, 6.24, 7.815], [6.655, 10.052, 5.464], [10.175, 5.834, 5.335], [1.671, 1.695, 11.482], [0.249, 5.384, 10.02], [2.39, 1.992, 6.885], [0.799, 9.303, 9.977], [2.951, 0.913, 12.128], [7.415, 8.677, 5.859], [9.235, 9.291, 11.764], [10.121, 2.892, 10.133], [2.962, 0.563, 9.194], [9.21, 0.554, 7.991], [8.287, 7.394, 8.234], [0.31, 2.559, 11.608], [6.299, 2.237, 5.601], [8.869, 8.301, 5.214], [2.419, 9.666, 9.927], [10.222, 1.77, 7.522], [7.32, 4.829, 13.792], [8.03, 0.51, 13.962], [6.178, 3.806, 13.288], [7.6, 8.695, 7.501], [9.054, 0.144, 9.552], [2.43, 9.941, 7.125], [1.236, 5.277, 11.347], [6.156, 2.733, 19.082], [2.504, 7.824, 18.332], [2.829, 2.58, 18.77], [6.268, 9.029, 22.774], [7.958, 6.426, 14.998], [1.438, 8.103, 15.844], [2.77, 9.032, 22.776], [8.018, 2.812, 17.428], [9.962, 7.918, 18.343], [1.177, 1.221, 18.638], [9.508, 2.484, 15.143], [4.514, 6.626, 20.772], [10.375, 0.013, 14.686], [6.338, 5.73, 18.998], [4.513, 2.628, 22.348], [9.766, 6.59, 22.733], [1.016, 9.351, 20.963], [2.766, 3.777, 22.786], [5.88, 6.435, 15.294], [6.264, 1.335, 22.719], [3.949, 0.489, 16.684], [2.767, 10.466, 21.243], [1.009, 1.38, 20.763], [6.268, 10.466, 21.246], [4.512, 1.376, 20.763], [3.127, 6.084, 14.402], [9.768, 10.47, 21.249], [9.768, 9.034, 22.781], [9.702, 5.405, 19.027], [4.517, 9.349, 20.957], [8.017, 1.379, 20.767], [4.518, 7.882, 22.353], [3.897, 1.966, 15.215], [7.9, 1.178, 18.608], [1.014, 2.628, 22.353], [2.694, 4.035, 17.41], [6.261, 3.777, 22.776], [0.973, 6.587, 18.636], [6.224, 4.052, 17.644], [9.619, 3.77, 16.59], [8.019, 7.882, 22.354], [9.743, 5.202, 15.093], [6.265, 5.217, 21.252], [2.765, 5.218, 21.259], [4.323, 6.758, 18.635], [5.274, 7.008, 12.27], [1.017, 7.884, 22.358], [9.764, 1.338, 22.724], [1.163, 5.455, 16.927], [2.898, 0.098, 19.151], [9.672, 7.644, 14.567], [9.766, 5.22, 21.26], [8.02, 6.628, 20.771], [3.131, 9.13, 16.786], [0.548, 2.907, 17.686], [6.222, 0.154, 19.067], [8.017, 4.102, 20.966], [8.02, 9.351, 20.961], [2.653, 5.392, 19.173], [2.767, 6.589, 22.729], [9.782, 0.514, 19.163], [2.762, 1.335, 22.714], [1.016, 4.104, 20.971], [6.27, 6.587, 22.724], [8.227, 6.643, 18.418], [1.213, 10.317, 17.18], [4.512, 4.1, 20.961], [8.015, 2.631, 22.353], [9.764, 3.779, 22.785], [4.529, 1.366, 18.605], [4.407, 5.224, 17.347], [1.012, 6.631, 20.775], [9.913, 9.255, 16.41], [8.082, 7.675, 16.676], [1.198, 6.516, 12.359], [7.69, 9.647, 12.769], [4.014, 8.66, 14.921], [4.796, 8.293, 17.584], [8.414, 0.013, 17.002], [5.39, 3.028, 14.467], [4.665, 7.118, 14.134], [7.913, 5.207, 16.9], [4.738, 2.787, 17.03], [6.436, 0.042, 11.666], [0.968, 6.426, 14.586], [3.012, 0.951, 13.728]]}, "structure_after_r2SCAN": {"cell_angstrom": [10.5, 10.5, 28.0], "elements": "Si O O Si O O Si O O O O O O O O O O O Si Si O Si O O O O Si Si O O Si O O Si Si O Si O Si Si O O O O Si Si O O O O O O O Si Si O O O Si Si Si O O Si O O O Si O O O Si O O O O Hf O O O O Hf O O O O Hf O O O O O O Hf O Hf O O Hf O O O O Hf Hf Hf Hf Hf O Hf Hf Hf Hf O Hf Hf Hf O Hf O O O O Hf O Hf O O O O O O O O O O Hf O O Hf O Hf O O Pa O O Ta O O O O Ta O O O Pa O", "tags": "00100110100011011001000010011011101100100111100001101101110010010111010111121121111211222212122221221222112121112122112211122111221212221122211211111111111111", "positions_angstrom": [[9.808, 4.388, 6.01], [6.827, 3.411, 7.804], [2.626, 3.16, 15.329], [0.954, 9.727, 6.457], [6.502, 7.398, 5.461], [4.788, 6.552, 9.869], [2.927, 4.464, 9.07], [2.878, 5.903, 8.366], [8.797, 7.938, 9.681], [0.759, 0.532, 5.472], [5.803, 4.938, 6.013], [9.678, 7.114, 7.465], [5.086, 4.613, 12.325], [4.359, 1.617, 11.663], [9.866, 4.404, 7.625], [3.189, 8.439, 9.173], [9.851, 1.719, 12.477], [4.779, 7.23, 7.298], [6.358, 0.833, 6.445], [9.554, 1.26, 14.012], [8.28, 4.0, 5.616], [10.03, 7.358, 5.902], [0.396, 3.266, 5.517], [7.738, 0.859, 7.344], [6.278, 4.672, 10.15], [0.888, 8.255, 5.776], [6.811, 3.658, 6.207], [9.701, 9.253, 10.155], [2.886, 9.88, 11.435], [4.859, 0.7, 7.162], [0.121, 4.046, 9.016], [7.226, 8.225, 13.652], [6.801, 2.593, 12.161], [3.263, 0.778, 7.596], [5.859, 3.489, 9.102], [2.732, 4.795, 10.677], [3.914, 7.117, 8.642], [10.159, 9.804, 7.479], [5.92, 1.556, 11.293], [6.037, 6.415, 6.657], [4.265, 3.652, 8.623], [0.719, 4.011, 12.192], [6.053, 2.012, 9.751], [1.636, 3.637, 8.608], [5.382, 5.712, 11.126], [0.844, 1.93, 6.322], [7.196, 6.24, 7.815], [6.655, 10.052, 5.464], [10.175, 5.834, 5.335], [1.722, 1.714, 11.426], [0.257, 5.38, 9.969], [2.39, 1.992, 6.885], [0.812, 9.292, 9.933], [2.964, 0.883, 12.079], [7.415, 8.677, 5.859], [9.291, 9.3, 11.74], [10.15, 2.876, 10.079], [2.968, 0.564, 9.187], [9.21, 0.554, 7.991], [8.287, 7.394, 8.234], [0.348, 2.557, 11.544], [6.299, 2.237, 5.601], [8.869, 8.301, 5.214], [2.423, 9.659, 9.899], [10.222, 1.77, 7.522], [7.455, 4.873, 13.531], [8.025, 0.579, 13.858], [6.304, 3.819, 13.139], [7.6, 8.695, 7.501], [9.059, 0.138, 9.546], [2.43, 9.941, 7.125], [1.253, 5.26, 11.275], [6.291, 2.644, 18.746], [2.65, 7.747, 18.139], [2.951, 2.46, 18.511], [6.391, 8.906, 22.435], [8.054, 6.431, 14.798], [1.502, 7.984, 15.77], [2.893, 8.909, 22.437], [8.202, 2.838, 17.216], [10.063, 7.834, 18.132], [1.298, 1.142, 18.32], [9.64, 2.514, 14.973], [4.638, 6.503, 20.432], [10.377, -0.025, 14.515], [6.454, 5.603, 18.693], [4.636, 2.506, 22.009], [9.889, 6.467, 22.394], [1.14, 9.228, 20.624], [2.889, 3.654, 22.446], [5.983, 6.391, 15.129], [6.387, 1.213, 22.38], [4.136, 0.425, 16.401], [2.89, 10.343, 20.903], [1.132, 1.258, 20.424], [6.392, 10.344, 20.907], [4.635, 1.253, 20.423], [3.219, 6.058, 14.204], [9.891, 10.348, 20.91], [9.891, 8.911, 22.441], [9.829, 5.279, 18.663], [4.64, 9.226, 20.618], [8.14, 1.257, 20.427], [4.641, 7.76, 22.013], [4.059, 1.934, 14.982], [8.015, 1.138, 18.285], [1.137, 2.506, 22.014], [2.823, 3.916, 17.149], [6.384, 3.654, 22.436], [1.104, 6.526, 18.308], [6.342, 3.984, 17.318], [9.789, 3.829, 16.4], [8.142, 7.76, 22.014], [9.854, 5.205, 14.831], [6.388, 5.094, 20.913], [2.888, 5.095, 20.919], [4.448, 6.664, 18.323], [5.463, 7.016, 12.143], [1.14, 7.762, 22.019], [9.888, 1.215, 22.384], [1.243, 5.34, 16.613], [3.034, -0.04, 18.782], [9.784, 7.666, 14.456], [9.89, 5.097, 20.92], [8.143, 6.506, 20.432], [3.228, 9.105, 16.614], [0.713, 2.841, 17.412], [6.358, 0.07, 18.75], [8.14, 3.98, 20.626], [8.144, 9.228, 20.621], [2.751, 5.282, 18.837], [2.89, 6.467, 22.39], [9.899, 0.378, 18.791], [2.886, 1.212, 22.374], [1.139, 3.981, 20.632], [6.393, 6.464, 22.384], [8.338, 6.572, 18.168], [1.33, 10.266, 16.86], [4.635, 3.977, 20.621], [8.138, 2.508, 22.014], [9.887, 3.657, 22.446], [4.668, 1.274, 18.297], [4.508, 5.162, 17.022], [1.136, 6.508, 20.436], [9.964, 9.22, 16.232], [8.166, 7.69, 16.497], [1.245, 6.536, 12.232], [7.726, 9.686, 12.691], [4.077, 8.614, 14.726], [4.918, 8.226, 17.325], [8.443, 0.019, 16.66], [5.615, 3.049, 14.382], [4.768, 7.078, 13.976], [8.018, 5.198, 16.601], [4.79, 2.749, 16.802], [6.454, 0.012, 11.559], [1.066, 6.415, 14.426], [3.008, 0.848, 13.668]]}, "run_times": ["melt and quench of 2 cells with the learned potential PET-MAD, 64 runs (158 atoms): 1,996 to 6,061 s each on 4 vCPUs (AMD EPYC, Intel Xeon).", "r²SCAN relaxation, 128 runs (158 atoms): 222 to 3,724 s each on 16 vCPUs (AMD EPYC, Intel Xeon).", "HSE06 single point, 4 runs (158 atoms): 370 to 707 s each on 16 vCPUs (AMD EPYC, Intel Xeon)."]}